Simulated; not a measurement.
{"film": "Mo", "face": "Mo(321)", "precursor": "MoO2(acac)2", "co_reactants": ["N2H4"], "abbreviations": {"Hacac": "acetylacetone (enol), C5H8O2", "acac": "acetylacetonate, C5H7O2"}, "about": "A calculated cycle of thermal atomic layer deposition (ALD), in growth on one face of the film itself, so it says nothing of nucleation on another material. Its values are calculated, and use a measurement only where they say so. The precursor and the process may never have been tried, and volatility wasn't calculated. * marks an adsorbed species, (g) a gas and (s) a solid. Formulas show which atoms are joined, and no multiple bonds.", "caveat": "In rev-vdW-DF2's tests of this slab with Cl, CO and an adatom, a finer k-mesh than the energies' moved an energy of adsorption by up to 0.02 eV (0.9%), a wider cell (where the site was the same) by 0.010 eV (0.5%), and more held layers by 0.007 eV (0.4%), where the percentages are of those energies' mean size.", "series": ["Thermal ALD on Mo(321) with N2H4, in which the metal's precursor changes", "Thermal ALD on Mo(321) from MoO2(acac)2, in which the co-reactant changes", "Thermal ALD from MoO2(acac)2 and N2H4, in which the film or its face changes"], "conditions": "MoO2(acac)2 at 10 Pa for 2 s, then N2H4 at 100 Pa for 10 s, each followed by 5 s in vacuum.", "method": {"slab": "The slab was cut from the crystal at rev-vdW-DF2's lattice (a = 3.149 Å), and is 8.2 Å thick, with its lowest 45% of atoms held. It has narrow (110) terraces, between close-packed steps.", "dft": "Plane-wave PAW DFT in our DFT code. Each adsorbed fragment and each step was calculated alone on a slab about 11 to 14 Å wide. Learned potentials proposed poses and paths, and rev-vdW-DF2 gave the structures and the adsorbates' harmonic vibrations. r²SCAN+rVV10, optB88-vdW and RPBE are single points on those. optB88-vdW is close kin to rev-vdW-DF2, so their agreement shows little. RPBE has no dispersion, and can leave a molecule unbound on those structures, which acts as a false barrier to its landing, so its kinetics means little for bulky precursors.", "network": "The steps were listed by rule: the loss of each ligand, the scissions of small fragments, chosen transfers of H and of ligands, and the ways to volatile products. A step outside that list may be faster. A metal complex or silane that any of our cycles doses is taken only in the pose in which it lands, even where a step makes it on the face. Some have a form that is lower by 0.2 to about 2 eV, so such a step can be far too slow. A larger ligand breaks down only by the one or two routes that a rough search with the learned potential PET-MAD found easiest, and takes H in one order. That choice matters: for one Ru precursor, adding other cycles' carbon fragments cut the growth 7 to 600 times, and the precursor's own deposition thousands of times.", "rates": "Harmonic transition-state theory, on the adsorbates' own modes less a saddle's lowest, with those under 50 cm⁻¹ raised to that, and ideal gases with their full entropy. There's no tunnelling, and equivalent paths count once. Diffusion and a molecule's landing in its adsorbed state are assumed to have no barrier. An atom joins or leaves a solid, with no barrier, as a bare adatom. On a flat face a lone one usually lies well above the solid, so the last ligand may leave more easily at a real step or island. A metal atom can also do so with one of the face's O, as at a kink, and in a further run with one halogen. Either can give etching, which may or may not be real. Where DFT's layers of a compound film's own elements, or of Al or Zn, gather into islands, atoms also pass straight between those and the solids, which can speed etching as well as growth, though a step's values are a lone adatom's. Other atoms first have to leave theirs.", "simulation": "Our own mean-field rate equations, with 15 sites a nm² and nothing fitted to measurements, ran from the clean face for up to 100 cycles. Residues can go on building up for thousands, so even a growth that isn't marked as still changing may later fall, or stop. By-products never return, one with a metal, Si or B but no C or H leaves no faster than its vapour pressure in that functional allows (where it isn't also a reactant, and the calculated solids and 100 Pa of O2 can make it up; RPBE's is often many powers of ten above the others', and can give false etching), and the face keeps its structure. In a cycle, residues stay on top and block the face, and a solid that their chemical potentials favour is only noted. The precursor was also run by itself, on the steps that all its cycles on this face share, and once more with its metal's carbides, nitrides, oxides and phosphides free to grow and one atomic layer of the film within reach. Any carbon of its own can also become graphite, with no barrier, in a third such run, and in no other. In those three its own O, and its N except on a nitride, are crowded as its other fragments are. No other solid has a surface of its own, so the model can miss the growth of an oxide that ends a real window. The cycles ended sooner only where they repeated exactly, or were very slow to integrate. Any others are marked as still changing if their deposit varied by over 5% plus 0.005 atoms a nm² in the last 30, unless they swing. A swing's mean can depend on the time steps. Bare foreign adatoms that are under 1e-20 a site name no solid, unless the face also holds islands of them, or bare carbon chains.", "crowding": "A fragment's binding weakens as in DFT's layers of it, or of one with the same two or more atoms other than H, and steeply beyond the densest, which a small cell can make too sharp for a large ligand. Any other, and NH3, is raised by the layer's spreading pressure times its van der Waals footprint, and if it's volatile by at most its binding. Any attraction in DFT's layers is left out, unless single atoms gather into islands. A gas with a calculated vapour pressure counts as volatile above 1e-4 Pa, a sharp switch that can itself start or stop the growth. Only this cycle's own layers lend their curves, so another cycle on this face may crowd the same fragment differently. A molecule that may lie on top of the layer takes almost no room, so one that evaporates slowly can pile up past a layer. A metal complex's saddle is raised as its reactants are, and any other by the mean of its two sides. There are no hydrogen bonds between unlike species, so NH3 and H2O are hindered too much. In 5678 of our rev-vdW-DF2 calculations of a fragment or a saddle in a layer of another, made after this rule was chosen, the mean rise was 0.52 eV, and 0.80 eV by this rule, whose mean error was 0.50 eV (77% of the rises' mean size). 40% of those layers were of O, CO, Cl or F, and 75% on pure metals. A full layer can jam, since a step's products need their whole size in it, which can give a false lack of growth. Growth can be very sensitive to those sizes: making one residue 7% smaller cut one cycle's a hundredfold, and giving fragments that differ only in H their own sizes, in place of one, moved some onsets by over 200 K, in several functionals alike. The model also assumes that H crowds only H, that bare metal atoms crowd only each other, that a co-reactant's own O, N, halogen, Si, B, Al or Zn species crowd only each other (but for O beside a halide or oxide precursor), and that all the rest crowd each other. In DFT's layers those groups do crowd each other. The assumption stands in for a real layer's defects and for reactions on top of it, so the groups' amounts can add up to more than a real face holds. One further run has a single group. Where a layer was calculated in two cells, and its lone fragment binds more strongly in the wider one than in the narrower, that gain is left out, as is any smaller repulsion."}, "checks_against_measurements": ["This model missed our pass mark against published processes (70% of each outcome right, and temperatures within 50 K, better than guessing their median and 75% in order). So did an earlier version, whose cases guided its changes. It ran at its own doses, on flat faces, and is fitted to no case, but wasn't built blind to any. Growth counted, self-limited or not, at any temperature that the paper tried, unless one foreign solid stayed favoured. The figures are rev-vdW-DF2's. Its new cases are too few for a pass. Of 6 processes that grew the metal, it grew it in 3, but all of those are just old cases with one more dose. In 6 that grew an oxide or a nitride, it grew no metal, but nothing else either. For 7 precursors, its temperatures of decomposition were a mean 219 K from the published ones (42% of the absolute temperature; +162 K with its sign), or 120 K (23%; +40 K) if their carbon can become graphite, against 85 K for guessing their median. Many of the published ones are only upper bounds, and one is disputed. On the old cases, which are no test of the changes, it grew the metal in 19 of the 24 that did (RPBE in 4, and rev-vdW-DF2 in 2 if every adsorbate crowds every other), and wrongly in 3 of the 11 that didn't. It was off by 78 K (16%; +58 K) in 18 lowest reported temperatures of growth, against 47 K for guessing, and by 267 K (50%; +255 K) in 8 of decomposition, or 126 K (24%; +37 K) with graphite, against 86 K. Temperatures outside 50 to 650 °C count as those ends, and without graphite 9 of the 15 precursors didn't decompose below 650 °C. Most of the processes that grew the metal burn the ligands of Ru, Rh or Ir, and none confirms the model's growth from a chloride, or of a silicide or an aluminide.", "Against the tabulated enthalpies of 26 whole reactions of 12 precursors (halides, carbonyls and RuO₄), for each molecule of precursor, the mean absolute error was 1.57 eV (47% of the mean size) in rev-vdW-DF2, 1.59 (47%) in r²SCAN+rVV10, 1.94 (57%) in optB88-vdW and 1.76 (52%) in RPBE. Every one was too far uphill in every method, so the methods' spread doesn't show this error. VASP repeated three of them in all but RPBE, and was a further 0.05 to 0.36 eV uphill (2% to 13% of the error). In rev-vdW-DF2, 93 differences between them of over 0.3 eV (5.1 on average) were 15% off, and 95% had the right sign. So rev-vdW-DF2 missed our pass mark (0.5 eV and 15%). For 3 that burn two precursors' ligands, the mean absolute error was 5.53 eV (8.9% of the mean size) in rev-vdW-DF2, 4.46 (7.1%) in r²SCAN+rVV10, 5.67 (9.1%) in optB88-vdW and 4.88 (7.8%) in RPBE. So rev-vdW-DF2 missed our pass mark (the same).", "Against 15 barriers of small molecules on Ru, Rh, Ir and NiAl, derived from measurements (three are those of functionals that match molecular beams, one of them RPBE), the mean absolute error was 0.41 eV (46% of the mean size) in rev-vdW-DF2, 0.50 (55%) in r²SCAN+rVV10, 0.35 (39%) in optB88-vdW and 0.16 (18%) in RPBE. On average rev-vdW-DF2 put the 7 from the gas 0.56 eV (77%) too low, the 5 splittings on the surface 0.29 eV (31%) too low and the 3 recombinations 0.28 eV (22%) too high. In rev-vdW-DF2, 29 differences between them of over 0.2 eV (0.87 on average) were 58% off, and 86% had the right sign. So rev-vdW-DF2 missed our pass mark (0.2 eV and 25%, with differences under 50% off and 85% right in sign). RPBE met it. Trends between faces are barely tested. No measured case had a halogen, a precursor or a large ligand, or was on Mo or a silicide.", "Against 9 binding energies of H, O and small molecules on Ru, Rh and Ir, derived from measurements, the mean absolute error was 0.33 eV (29% of the mean size) in rev-vdW-DF2, 0.49 (43%) in r²SCAN+rVV10, 0.33 (29%) in optB88-vdW and 0.29 (25%) in RPBE. In rev-vdW-DF2, all of them were too strong. RPBE's error is mostly that of NH₃ and two alkanes, which it binds too weakly or not at all. In rev-vdW-DF2, 7 differences between them of over 0.2 eV (0.61 on average) were 25% off, and 100% had the right sign. So rev-vdW-DF2 missed our pass mark (0.2 eV and 25%, with differences under 50% off and 85% right in sign). Trends between faces are barely tested. No measured case had a halogen, a precursor or a large ligand, or was on Mo or a compound."], "this_network": {"fragments": 105, "steps": {"with a saddle": 196, "with no saddle on their lowest proposed path": 6, "with an estimated top": 5}, "layers": 17}, "how_steps_are_given": "Each functional's list is the reaction energy and the barrier (electronic, in eV), and log10 of the rate constant per second at 200, 300 and 400 °C. All are for the bare face, and count from reactants that lie apart, so crowding changes them. A rate is the constant times each reactant's coverage, and a landing's is for one site at its dose's pressure. The bonds and the prefactor are rev-vdW-DF2's, and the prefactor goes with the electronic barrier at 300 °C. The lists of fastest steps rank only scissions, chosen transfers and desorption, and not additions or most other reverse steps, which may be faster.", "cycle": {"simulation": "rev-vdW-DF2's at 400 °C", "outcome": "self-limited growth, with solid C favoured", "its last cycle's balance for each Mo atom, to two figures, without traces but with side reactions, which an endless supply of gas can make huge": "MoO2(acac)2(g) + 14000 N2H4(g) → Mo(s) + 4 HCN(g) + 6 CO(g) + 28000 H2(g) + 14000 N2(g)", "route": "One closed route along that cycle's net flows, for one unit of Mo. Others run beside it, so its net reaction needn't be the balance.", "net": {"reaction": "MoO2(acac)2(g) + 2 N2H4(g) → Mo(s) + 4 HCN(g) + 6 CO(g) + 9 H2(g)", "electronic energy, and free energy at 200, 300 and 400 °C with each gas at 1 bar, in eV": {"rev-vdW-DF2": [15.29, 1.89, -0.37, -2.64], "r²SCAN+rVV10": [16.89, 3.49, 1.24, -1.03], "optB88-vdW": [14.78, 1.38, -0.88, -3.15], "RPBE": [12.82, -0.57, -2.83, -5.1]}, "agreement": "The functionals disagree on the sign at 300 °C, where they differ by up to 4.07 eV, or 306% of its mean size.", "by_other_methods": {"about": "Enthalpy at 298 K, partly from measurement. The gases and the solid's free atoms are in each method, in Gaussians, with rev-vdW-DF2's vibrations. The atoms condense by their elements' measured enthalpies of sublimation (CRC Handbook, 2000), and a compound forms from its elements in rev-vdW-DF2. It has no spin–orbit coupling, whose lowering of a heavy atom would put deposition further downhill. No rate or simulation uses it. Against the tabulated enthalpies of 12 reductions of gaseous halides and oxides by H₂, the mean absolute error was 0.46 eV (20% of the mean size) in ωB97M-V, 0.55 (23%) in ωB97M(2) and 0.35 (15%) in CCSD(T). So ωB97M-V missed our pass mark (0.5 eV and 15%). On the 26 reactions by which the slabs' methods were checked, the mean absolute error was 0.72 eV (21% of the mean size) in ωB97M-V, 0.85 (25%) in ωB97M(2) and 0.32 (9.4%) in CCSD(T). On the 3 that burn ligands, the mean absolute error was 1.68 eV (2.7% of the mean size) in ωB97M-V, 1.68 (2.7%) in ωB97M(2) and 0.32 (2.1%) in CCSD(T) (on the 1 that gave a value). No scored case had Rh or Ir.", "enthalpy_at_25_°C_eV": {"CCSD(T)": 8.97, "ωB97M-V": 9.57, "ωB97M(2)": 9.91}}}, "doses": [{"dose": "MoO2(acac)2", "sum": "MoO2(acac)2(g) → Mo(s) + 6 CO(g) + 7 H2(g) + 4 C*", "steps": [{"step": "MoO2(acac)2(g) → MoO2(acac)2*", "rev-vdW-DF2": [-7.17, 0.0, 3.7, 3.6, 3.6], "r²SCAN+rVV10": [-8.0, 0.0, 3.7, 3.6, 3.6], "optB88-vdW": [-6.97, 0.0, 3.7, 3.6, 3.6], "RPBE": [-3.54, 0.0, 3.7, 3.6, 3.6]}, {"step": "MoO2(acac)2* → MoO2(acac)* + acac*", "note": "Its lowest proposed path had no saddle. Any further barrier is the height of a pose on that path over the lowest one.", "rev-vdW-DF2": [-1.91, 7.7, 8.7, 9.4], "r²SCAN+rVV10": [-2.15, 0.55, 6.6, 7.8, 8.7], "optB88-vdW": [-1.71, 0.23, 10.0, 10.6, 11.1], "RPBE": [-1.48, 0.0, 13.0, 13.1, 13.1], "log10_prefactor": 12.6}, {"step": "MoO2(acac)* → MoO(acac)* + O*", "rev-vdW-DF2": [-0.87, 0.28, 9.9, 10.5, 10.8], "r²SCAN+rVV10": [-0.92, 0.32, 9.6, 10.2, 10.6], "optB88-vdW": [-0.94, 0.25, 10.2, 10.7, 11.0], "RPBE": [-0.99, 0.11, 11.8, 12.0, 12.1], "bonds_at_the_saddle": "Mo–O 2.62 Å", "log10_prefactor": 13.0}, {"step": "MoO(acac)* → MoO* + acac*", "rev-vdW-DF2": [0.17, 0.67, 6.0, 7.3, 8.2], "r²SCAN+rVV10": [0.23, 0.77, 4.9, 6.4, 7.4], "optB88-vdW": [0.18, 0.54, 7.3, 8.4, 9.2], "RPBE": [-0.06, 0.21, 10.9, 11.4, 11.7], "bonds_at_the_saddle": "Mo–C 3.02 Å", "log10_prefactor": 13.2}, {"step": "acac* → CH3C(O)CHC(CH2)O* + H*", "times": "2", "rev-vdW-DF2": [-0.64, 0.38, 10.0, 10.5, 10.9], "r²SCAN+rVV10": [-0.77, 0.36, 10.1, 10.6, 11.0], "optB88-vdW": [-0.58, 0.42, 9.6, 10.2, 10.6], "RPBE": [-0.47, 0.53, 8.4, 9.2, 9.8], "bonds_at_the_saddle": "C–H 1.46 Å", "log10_prefactor": 13.8}, {"step": "CH3C(O)CHC(CH2)O* → CH2C(O)CHC(CH2)O* + H*", "times": "2", "rev-vdW-DF2": [-0.37, 0.55, 7.9, 8.8, 9.3], "r²SCAN+rVV10": [0.56, 7.8, 8.6, 9.2], "optB88-vdW": [-0.36, 0.6, 7.4, 8.3, 9.0], "RPBE": [-0.2, 0.75, 5.7, 6.9, 7.8], "bonds_at_the_saddle": "C–H 1.46 Å", "log10_prefactor": 13.6}, {"step": "CH2C(O)CHC(CH2)O* → CH2C(O)CHC(CH)O* + H*", "times": "2", "rev-vdW-DF2": [-0.73, 0.47, 9.5, 10.0, 10.5], "r²SCAN+rVV10": [-0.85, 0.46, 9.6, 10.2, 10.6], "optB88-vdW": [-0.66, 0.58, 8.3, 9.1, 9.6], "RPBE": [-0.54, 0.72, 6.8, 7.8, 8.6], "bonds_at_the_saddle": "C–H 1.56 Å", "log10_prefactor": 14.2}, {"step": "CH2C(O)CHC(CH)O* → CH2C(O)CHC(C)O* + H*", "times": "2", "rev-vdW-DF2": [-0.62, 0.3, 10.9, 11.4, 11.7], "r²SCAN+rVV10": [-0.69, 0.31, 10.8, 11.2, 11.5], "optB88-vdW": [-0.65, 0.33, 10.5, 11.0, 11.4], "RPBE": [-0.66, 0.32, 10.7, 11.2, 11.5], "bonds_at_the_saddle": "C–H 1.50 Å", "log10_prefactor": 14.0}, {"step": "CH2C(O)CHC(C)O* → CH2C(O)CC(C)O* + H*", "times": "2", "rev-vdW-DF2": [-0.05, 1.07, 3.6, 5.3, 6.5], "r²SCAN+rVV10": [-0.11, 1.12, 3.1, 4.9, 6.1], "optB88-vdW": [0.12, 1.28, 1.3, 3.4, 4.9], "RPBE": [0.12, 1.29, 1.2, 3.3, 4.8], "bonds_at_the_saddle": "C–H 1.61 Å", "log10_prefactor": 14.7}, {"step": "CH2C(O)CC(C)O* → CHC(O)CC(C)O* + H*", "times": "2", "rev-vdW-DF2": [-0.58, 0.39, 10.1, 10.7, 11.0], "r²SCAN+rVV10": [-0.66, 0.4, 10.0, 10.6, 11.0], "optB88-vdW": [-0.6, 0.44, 9.6, 10.2, 10.7], "RPBE": [-0.62, 0.4, 10.0, 10.5, 10.9], "bonds_at_the_saddle": "C–H 1.54 Å", "log10_prefactor": 14.1}, {"step": "CHC(O)CC(C)O* → CC(O)CC(C)O* + H*", "times": "2", "rev-vdW-DF2": [0.08, 0.91, 5.1, 6.5, 7.5], "r²SCAN+rVV10": [0.01, 0.92, 5.0, 6.4, 7.5], "optB88-vdW": [0.08, 1.01, 4.1, 5.7, 6.8], "RPBE": [0.03, 0.98, 4.4, 6.0, 7.1], "bonds_at_the_saddle": "C–H 1.64 Å", "log10_prefactor": 14.6}, {"step": "CC(O)CC(C)O* → CC(C)O* + CCO*", "times": "2", "rev-vdW-DF2": [-0.15, 1.2, 1.5, 3.7, 5.2], "r²SCAN+rVV10": [-0.18, 1.2, 1.6, 3.7, 5.2], "optB88-vdW": [-0.11, 1.28, 0.7, 2.9, 4.5], "RPBE": [-0.25, 1.19, 1.7, 3.8, 5.3], "bonds_at_the_saddle": "C–C 2.17 Å", "log10_prefactor": 14.2}, {"step": "CC(C)O* → CCO* + C*", "times": "2", "rev-vdW-DF2": [-0.25, 1.03, 3.2, 5.0, 6.3], "r²SCAN+rVV10": [-0.33, 1.06, 2.8, 4.7, 6.1], "optB88-vdW": [-0.31, 1.03, 3.2, 5.0, 6.3], "RPBE": [-0.34, 0.98, 3.7, 5.5, 6.7], "bonds_at_the_saddle": "C–C 2.15 Å", "log10_prefactor": 14.1}, {"step": "CCO* → CO* + C*", "times": "4", "rev-vdW-DF2": [0.04, 0.85, 4.3, 5.8, 6.9], "r²SCAN+rVV10": [0.06, 0.98, 2.9, 4.7, 6.0], "optB88-vdW": [0.04, 0.85, 4.3, 5.8, 6.9], "RPBE": [0.0, 0.85, 4.3, 5.9, 6.9], "bonds_at_the_saddle": "C–C 1.98 Å", "log10_prefactor": 13.3}, {"step": "MoO* → Mo(s) + O*, as at a kink, with no saddle by assumption", "reaction_energy_eV": {"rev-vdW-DF2": -0.34, "r²SCAN+rVV10": -0.37, "optB88-vdW": -0.3, "RPBE": -0.28}}, {"step": "C* + O* → CO*", "times": "2", "rev-vdW-DF2": [1.35, 1.9, -6.9, -3.4, -0.9], "r²SCAN+rVV10": [1.5, 2.06, -8.6, -4.8, -2.1], "optB88-vdW": [1.36, 1.9, -6.9, -3.4, -0.9], "RPBE": [1.21, 1.83, -6.2, -2.8, -0.4], "bonds_at_the_saddle": "C–O 1.81 Å", "log10_prefactor": 13.3}, {"step": "CO* → CO(g)", "times": "6", "rev-vdW-DF2": [2.23, 2.23, -7.3, -3.2, -0.4], "r²SCAN+rVV10": [2.42, 2.42, -9.3, -4.9, -1.8], "optB88-vdW": [2.12, 2.12, -6.1, -2.3, 0.4], "RPBE": [1.59, 1.59, -0.5, 2.4, 4.4], "log10_prefactor": 16.4}, {"step": "2 H* → H2*", "times": "7", "rev-vdW-DF2": [1.09, 1.13, 1.6, 3.8, 5.3], "r²SCAN+rVV10": [1.22, 1.23, 0.1, 2.6, 4.3], "optB88-vdW": [1.1, 1.15, 1.4, 3.6, 5.1], "RPBE": [1.1, 1.13, 1.5, 3.7, 5.2], "bonds_at_the_saddle": "H–H 1.11 Å", "log10_prefactor": 13.7}, {"step": "H2* → H2(g)", "times": "7", "rev-vdW-DF2": [0.44, 0.44, 10.3, 11.0, 11.5], "r²SCAN+rVV10": [0.57, 0.57, 8.9, 9.9, 10.5], "optB88-vdW": [0.41, 0.41, 10.6, 11.3, 11.8], "RPBE": [0.27, 0.27, 12.1, 12.5, 12.8], "log10_prefactor": 14.9}]}, {"dose": "N2H4", "sum": "2 N2H4(g) + 4 C* → 4 HCN(g) + 2 H2(g)", "steps": [{"step": "N2H4(g) → N2H4*", "times": "2", "rev-vdW-DF2": [-1.87, 0.0, 5.2, 5.1, 5.1], "r²SCAN+rVV10": [-2.05, 0.0, 5.2, 5.1, 5.1], "optB88-vdW": [-1.85, 0.0, 5.2, 5.1, 5.1], "RPBE": [-1.14, 0.0, 5.2, 5.1, 5.1]}, {"step": "N2H4* → NH2NH* + H*", "times": "2", "rev-vdW-DF2": [-1.14, 0.6, 8.3, 9.1, 9.7], "r²SCAN+rVV10": [-1.24, 0.65, 7.8, 8.7, 9.3], "optB88-vdW": [-1.15, 0.66, 7.7, 8.6, 9.2], "RPBE": [-1.03, 0.81, 6.0, 7.2, 8.1], "bonds_at_the_saddle": "N–H 1.36 Å", "log10_prefactor": 14.3}, {"step": "NH2NH* → NHNH* + H*", "times": "2", "rev-vdW-DF2": [-0.76, 0.8, 6.8, 8.0, 8.8], "r²SCAN+rVV10": [-0.84, 0.83, 6.5, 7.7, 8.6], "optB88-vdW": [-0.76, 0.88, 5.9, 7.2, 8.2], "RPBE": [-0.65, 0.94, 5.3, 6.7, 7.7], "bonds_at_the_saddle": "N–H 1.35 Å", "log10_prefactor": 15.0}, {"step": "NHNH* → 2 NH*", "times": "2", "rev-vdW-DF2": [-2.38, 0.18, 11.8, 12.1, 12.2], "r²SCAN+rVV10": [-2.6, 0.2, 11.5, 11.8, 12.1], "optB88-vdW": [-2.38, 0.16, 12.0, 12.2, 12.4], "RPBE": [-2.37, 0.19, 11.7, 11.9, 12.2], "bonds_at_the_saddle": "N–N 1.77 Å", "log10_prefactor": 13.6}, {"step": "NH* → H* + N*", "times": "4", "rev-vdW-DF2": [-0.26, 0.97, 4.3, 5.8, 6.9], "r²SCAN+rVV10": [-0.31, 1.05, 3.4, 5.1, 6.3], "optB88-vdW": [-0.27, 1.03, 3.6, 5.3, 6.5], "RPBE": [-0.29, 1.04, 3.6, 5.2, 6.4], "bonds_at_the_saddle": "N–H 1.43 Å", "log10_prefactor": 14.4}, {"step": "C* + N* → CN*", "times": "4", "rev-vdW-DF2": [0.22, 1.32, -1.1, 1.4, 3.1], "r²SCAN+rVV10": [0.23, 1.45, -2.4, 0.3, 2.2], "optB88-vdW": [0.23, 1.33, -1.1, 1.4, 3.1], "RPBE": [0.24, 1.38, -1.7, 0.9, 2.7], "bonds_at_the_saddle": "C–N 2.05 Å", "log10_prefactor": 13.0}, {"step": "CN* + H* → HCN*", "times": "4", "rev-vdW-DF2": [0.42, 0.97, 2.9, 4.7, 5.9], "r²SCAN+rVV10": [0.51, 1.06, 1.9, 3.9, 5.2], "optB88-vdW": [0.43, 1.03, 2.2, 4.1, 5.4], "RPBE": [0.35, 1.03, 2.2, 4.1, 5.4], "bonds_at_the_saddle": "C–H 1.46 Å", "log10_prefactor": 13.2}, {"step": "HCN* → HCN(g)", "times": "4", "rev-vdW-DF2": [3.2, 3.2, -16.6, -10.7, -6.6], "r²SCAN+rVV10": [3.5, 3.5, -19.8, -13.4, -8.9], "optB88-vdW": [3.05, 3.05, -15.0, -9.4, -5.5], "RPBE": [2.45, 2.45, -8.6, -4.1, -1.0], "log10_prefactor": 17.4}, {"step": "2 H* → H2*", "times": "2", "values": "as above"}, {"step": "H2* → H2(g)", "times": "2", "values": "as above"}]}]}, "competing_reactions": {"fastest_steps_of_each_reactant_and_ligand": {"MoO2(acac)2*": [{"step": "MoO2(acac)2* → MoO(acac)2* + O*", "rev-vdW-DF2": [-1.41, 0.14, 10.9, 11.1, 11.3], "r²SCAN+rVV10": [-1.65, 0.14, 10.8, 11.1, 11.3], "optB88-vdW": [-1.26, 0.15, 10.8, 11.0, 11.2], "RPBE": [-0.81, 0.15, 10.7, 11.0, 11.2], "bonds_at_the_saddle": "Mo–O 3.33 Å", "log10_prefactor": 12.3}, {"step": "MoO2(acac)2* → MoO2(acac)* + acac*", "values": "as above"}, {"step": "MoO2(acac)2* → MoO2(CH3C(O)CHC(CH2)O)(acac)* + H*", "rev-vdW-DF2": [-1.48, 0.59, 7.7, 8.6, 9.3], "r²SCAN+rVV10": [-1.71, 0.5, 8.6, 9.4, 9.9], "optB88-vdW": [-1.28, 0.62, 7.3, 8.3, 9.1], "RPBE": [-0.7, 0.42, 9.5, 10.1, 10.6], "bonds_at_the_saddle": "C–H 1.40 Å", "log10_prefactor": 13.8}, {"step": "MoO2(acac)2* → MoO2(acac)2(g)", "rev-vdW-DF2": [7.17, 7.17, -55.4, -41.9, -32.5], "r²SCAN+rVV10": [8.0, 8.0, -64.3, -49.3, -38.8], "optB88-vdW": [6.97, 6.97, -53.3, -40.2, -31.0], "RPBE": [3.54, 3.54, -16.8, -10.0, -5.3], "log10_prefactor": 21.1}], "N2H4*": [{"step": "N2H4* → 2 NH2*", "rev-vdW-DF2": [-3.47, 0.15, 12.5, 12.8, 12.9], "r²SCAN+rVV10": [-3.73, 0.21, 12.0, 12.3, 12.5], "optB88-vdW": [-3.52, 0.12, 12.9, 13.0, 13.1], "RPBE": [-3.5, 0.12, 12.9, 13.1, 13.1], "bonds_at_the_saddle": "N–N 1.69 Å", "log10_prefactor": 14.1}, {"step": "N2H4* + O* → NH2NH* + OH*", "rev-vdW-DF2": [-0.36, 0.42, 9.0, 9.6, 10.0], "r²SCAN+rVV10": [-0.39, 0.51, 8.1, 8.8, 9.3], "optB88-vdW": [-0.37, 0.42, 9.0, 9.6, 10.0], "RPBE": [-0.37, 0.52, 8.0, 8.7, 9.2], "bonds_at_the_saddle": "N–H 1.44 Å, H–O 1.13 Å", "log10_prefactor": 13.3}, {"step": "N2H4* → NH2NH* + H*", "values": "as above"}, {"step": "N2H4* → N2H4(g)", "rev-vdW-DF2": [1.87, 1.87, -2.3, 1.0, 3.3], "r²SCAN+rVV10": [2.05, 2.05, -4.2, -0.6, 1.9], "optB88-vdW": [1.85, 1.85, -2.1, 1.1, 3.4], "RPBE": [1.14, 1.14, 5.5, 7.5, 8.8], "log10_prefactor": 17.4}], "acac*": [{"step": "acac* → CH3C(O)CHC(CH2)O* + H*", "values": "as above"}, {"step": "acac* + N2H4* → Hacac* + NH2NH*", "rev-vdW-DF2": [0.13, 1.2, 1.3, 3.2, 4.6], "r²SCAN+rVV10": [0.12, 1.34, -0.3, 2.0, 3.6], "optB88-vdW": [0.09, 1.14, 1.8, 3.7, 5.0], "RPBE": [-0.02, 1.31, 0.1, 2.3, 3.8], "bonds_at_the_saddle": "N–H 1.43 Å, O–H 1.18 Å", "log10_prefactor": 13.8}, {"step": "acac* + O* → CH3C(O)CHC(CH2)O* + OH*", "rev-vdW-DF2": [0.14, 1.26, 0.3, 2.5, 4.1], "r²SCAN+rVV10": [0.08, 1.33, -0.5, 1.9, 3.6], "optB88-vdW": [0.2, 1.14, 1.6, 3.6, 5.0], "RPBE": [0.19, 1.04, 2.6, 4.4, 5.7], "bonds_at_the_saddle": "C–H 1.46 Å, H–O 1.19 Å", "log10_prefactor": 13.6}]}, "the_precursor_alone": {"about": "One dose and purge of the precursor on the clean face at 400 °C, in rev-vdW-DF2's simulation.", "gases_given_off_less_taken_up_per_nm2": {"H2(g)": 15, "CO(g)": 12, "MoO2(acac)2(g)": -2.1}, "left_on_each_nm2": {"C*": 5.3, "C2*": 1.9, "O*": 0.85}, "one_of_its_routes": "MoO2(acac)2(g) → Mo(s) + 6 CO(g) + 7 H2(g) + 4 C*", "steps": [{"step": "MoO2(acac)2(g) → MoO2(acac)2*", "values": "as above"}, {"step": "MoO2(acac)2* → MoO2(acac)* + acac*", "values": "as above"}, {"step": "MoO2(acac)* → MoO(acac)* + O*", "values": "as above"}, {"step": "MoO(acac)* → MoO* + acac*", "values": "as above"}, {"step": "acac* → CH3C(O)CHC(CH2)O* + H*", "times": "2", "values": "as above"}, {"step": "CH3C(O)CHC(CH2)O* → CH2C(O)CHC(CH2)O* + H*", "times": "2", "values": "as above"}, {"step": "CH2C(O)CHC(CH2)O* → CH2C(O)CHC(CH)O* + H*", "times": "2", "values": "as above"}, {"step": "CH2C(O)CHC(CH)O* → CH2C(O)CHC(C)O* + H*", "times": "2", "values": "as above"}, {"step": "CH2C(O)CHC(C)O* → CH2C(O)CC(C)O* + H*", "times": "2", "values": "as above"}, {"step": "CH2C(O)CC(C)O* → CHC(O)CC(C)O* + H*", "times": "2", "values": "as above"}, {"step": "CHC(O)CC(C)O* → CC(O)CC(C)O* + H*", "times": "2", "values": "as above"}, {"step": "CC(O)CC(C)O* → CC(C)O* + CCO*", "times": "2", "values": "as above"}, {"step": "CC(C)O* → CCO* + C*", "times": "2", "values": "as above"}, {"step": "CCO* → CO* + C*", "times": "4", "values": "as above"}, {"step": "MoO* → Mo(s) + O*, as at a kink, with no saddle by assumption", "values": "as above"}, {"step": "C* + O* → CO*", "times": "2", "values": "as above"}, {"step": "CO* → CO(g)", "times": "6", "values": "as above"}, {"step": "2 H* → H2*", "times": "7", "values": "as above"}, {"step": "H2* → H2(g)", "times": "7", "values": "as above"}]}, "by_thermodynamics": {"about": "Each reactant's most favourable overall reaction by itself or with the film, whatever its rate, among the calculated solids and this network's gases, by rev-vdW-DF2's free energy at 300 °C.", "MoO2(acac)2": {"reaction": "22 Mo(s) + MoO2(acac)2(g) → 10 Mo2C(s) + 3 MoO2(s) + 7 H2(g)", "electronic energy, and free energy at 200, 300 and 400 °C with each gas at 1 bar, in eV": {"rev-vdW-DF2": [-9.83, -14.19, -14.71, -15.26], "r²SCAN+rVV10": [-9.15, -13.51, -14.02, -14.58], "optB88-vdW": [-9.86, -14.22, -14.74, -15.29], "RPBE": [-4.79, -9.15, -9.66, -10.22]}, "agreement": "The functionals agree on the sign at 300 °C, where they differ by up to 5.08 eV, or 38% of its mean size."}, "N2H4": {"reaction": "4 Mo(s) + N2H4(g) → 2 Mo2N(s) + 2 H2(g)", "electronic energy, and free energy at 200, 300 and 400 °C with each gas at 1 bar, in eV": {"rev-vdW-DF2": [-2.49, -3.43, -3.52, -3.62], "r²SCAN+rVV10": [-2.29, -3.23, -3.32, -3.42], "optB88-vdW": [-2.59, -3.53, -3.63, -3.73], "RPBE": [-1.28, -2.22, -2.32, -2.42]}, "agreement": "The functionals agree on the sign at 300 °C, where they differ by up to 1.31 eV, or 41% of its mean size."}}, "decomposition_in_the_gas": {"method": "Single points in Gaussian bases in our DFT code, on PBE0-D3(BJ) structures, for the single steps that a search with the learned potential OrbMol-v2 found likeliest. Saddles have transition-state theory's rates, and bonds that break without one a ceiling, from rejoining at every collision. The rates are for 10 Pa of the vapour in 100 Pa of N2, and are forward ones alone, so less is lost where the products rejoin. Surfaces, chains and routes of several steps aren't counted, and can be far faster. Against 5 measured rates of silanes' and aluminium alkyls' eliminations at high pressure, the rates were off by a mean factor of 18.1 in ωB97M-V, 19.8 in PBE0-D3(BJ) and 86.0 in r²SCAN-D4. As free-energy barriers, in ωB97M-V, 8 differences between them of over 0.2 eV (0.68 on average) were 29% off, and 100% had the right sign. So ωB97M-V missed our pass mark (tenfold, with differences under 50% off and 85% right in sign). No transition metal's rate was checked, nor the slowing at low pressure. These rates aren't in the simulation.", "MoO2(acac)2": {"fastest_at_400_°C": "MoO2(acac)2 → MoO2(CH3C(O)CHC(CH2)O) + Hacac", "log10 of the calculated channels' forward rate per second at 200, 300 and 400 °C": {"ωB97M-V": [-7.6, -4.1, -1.4], "PBE0-D3(BJ)": [-6.2, -2.9, -0.6], "r²SCAN-D4": [-5.9, -2.7, -0.4], "ωB97M(2)": [-8.1, -4.5, -2.0], "CCSD(T)": [-8.0, -4.4, -1.9]}}, "N2H4": {"fastest_at_400_°C": "N2H4 → 2 NH2", "doubts": ["The total lacks N2H4 → NHNH + H2, which has no rate but may be faster."], "log10 of a ceiling on the calculated channels' forward rate per second at 200, 300 and 400 °C": {"ωB97M-V": [-16.7, -11.6, -8.0], "PBE0-D3(BJ)": [-16.1, -11.1, -7.6], "r²SCAN-D4": [-13.5, -9.0, -5.9], "ωB97M(2)": [-16.8, -11.7, -8.1], "CCSD(T)": [-15.6, -10.7, -7.3]}}}}, "simulated_growth": {"about": "Simulated every 25 °C. Growth is the metal's atoms a nm² in the last cycle, and counts from 0.15. It's unlimited, as in chemical vapour deposition, if it's over 30 or if a dose of the precursor by itself still deposits over a quarter as much after 200 to 1,900 s of it, on the shared steps, which lack any traps or routes that this cycle's add. That deposit may then still be changing, by tenfold or more. What one reactant deposits otherwise is named at about that share, and etching is a net loss of the metal. Such rates assume an endless supply of gas. Self-limited growth needn't be saturated, since the cycle may clear the residues that stop a reactant by itself. A window is where growth is self-limited, the metal's share of the deposit is within 9 at.% of the film's, the precursor doesn't go on depositing with its residues, and no foreign solid is named. One is named only if it's favoured at the end of every dose (in unlimited growth, of the precursor's), among the elements and the incomplete set of compounds, nearly all binary, that were calculated. The face also has to hold over one atom a nm² of each of its foreign elements, even if only in whole ligands, so a solid may be favoured within a window too. Of several, the one that gains most for each of its atoms is named, though another may be more stable. Wherever growth passed those tests as self-limited, up to five cycles were also run with the precursor's dose 100 times as long, and likewise with that of any co-reactant with Al or Zn. The precursor's part of a deposit is its metal, and that co-reactant's is all the rest. Unless that part was then under 4.5 atoms a nm², or under 7.5 times the usual growth, whole runs followed with the dose 10 and 100 times as long, and one that swings gives its mean. A rise from one length to the next is steep if each usual dose's length adds over 0.15 atoms a nm², and over a quarter of the usual growth. Growth doesn't count as self-limited where that part passes 45 atoms a nm² (80 for the precursor on a metal, with a co-reactant of Si or B, or with one of Al or Zn where the precursor alone deposits under 0.15) with or after a steep rise, even if it then levels off. Where the hundredfold dose gave under 45, but over 13.5 and over 22.5 times the usual growth, a dose 1,000 times as long was run too, which counts only if its own rise is steep. All those runs start from the clean face, which a longer dose can poison sooner, so a rise can be missed. The amounts are given up to 400 °C, and not for the further runs. All four functionals put every checked deposition from a halide, a carbonyl or RuO4 too far uphill, by about half of its enthalpy's mean size, so a lack of growth, or etching, may be false even where they agree.", "doubt": "In the model all sites are alike, and each fragment and top has the best place that was found, so on this face every site can act as the step's edge, and the terraces have no paths of their own. As the precursor lands, a ligand already lets go of much of its hold on the metal, so its binding includes that, and its first barriers aren't those of the whole molecule. Whether a search finds such a form is partly chance, and can make similar precursors' binding differ by over 2 eV. The precursor's carbon has no sink in the model's main runs, so any that stays shuts the face, and limits the growth by assumption. A lack of deposition by the precursor alone, or a window's upper end, is therefore no sign that it's stable. In the other limit, if its carbon can also become graphite with no barrier, which may be too easy, the precursor alone first goes on depositing at 500 °C in rev-vdW-DF2. Only bare C atoms and chains become graphite, so any other fragments can jam the face, and delay that by over 100 K. Near or below the simulated amounts of C* and N*, DFT's layers rebuild the face or react, so their saturation is unsure, and a real face may go on reacting. Whether rev-vdW-DF2 has a window rests on which adsorbates are assumed to crowd each other.", "rev-vdW-DF2": {"outcomes": {"50 to 75 °C": "no growth of Mo, with solid MoN favoured", "100 to 375 °C": "no growth of Mo, with solid C favoured", "400 °C": "self-limited growth, with solid C favoured", "425 to 575 °C": "self-limited growth, with solid MoC favoured", "600 to 650 °C": "self-limited growth, with solid Mo2C favoured"}, "°C": [100, 150, 200, 250, 300, 350, 400], "Mo in a cycle": [0, 0, 0, 0, 0.0066, 0.075, 0.28], "Mo from the precursor alone, with no sink for its carbon": [0, 0, 0, 0, 0.022, 0, 0], "Mo from the precursor alone, if its residues can form solids, and its carbon graphite, with no barrier": [0, 0, 0, 0, 0, 0, 0], "C left in broken ligands by its first dose": [9.3, 8.4, 9.2], "at_375_°C_where_the_cycles_give_no_growth": {"left_on_each_nm2": {"N*": 7.8, "C*": 4.0, "C2*": 3.5}, "most_limiting_step": "HCN* → HCN(g), in the dose and purge of N2H4. Its barrier on the bare face is 3.20 eV. Made ten times faster both ways, it raises the growth a few cycles later from 0.15 to 0.33, the most of 39 tried that pile up no residue. Over the last 20 of 200 more cycles the mean growth is 0.33 with that haste, and 0.15 without."}}, "r²SCAN+rVV10": {"outcomes": {"50 to 100 °C": "no growth of Mo, with solid MoN favoured", "125 to 400 °C": "no growth of Mo, with solid C favoured", "425 to 450 °C": "self-limited growth, with solid C favoured", "475 to 650 °C": "self-limited growth, with solid MoC favoured"}, "°C": [100, 150, 200, 250, 300, 350, 400], "Mo in a cycle": [0, 0, 0, 0, 0, 0.017, 0.11], "Mo from the precursor alone, with no sink for its carbon": [0, 0, 0, 0, 0, 0.015, 0], "Mo from the precursor alone, if its residues can form solids, and its carbon graphite, with no barrier": [0, 0.0065, 0.0052, 0, 0, 0, 0], "C left in broken ligands by its first dose": [10, 8.7], "at_400_°C_where_the_cycles_give_no_growth": {"left_on_each_nm2": {"N*": 7.7, "C2*": 4.7, "C*": 1.6, "O*": 0.55}, "most_limiting_step": "HCN* → HCN(g), in the dose and purge of N2H4. Its barrier on the bare face is 3.50 eV. Made ten times faster both ways, it raises the growth a few cycles later from 0.11 to 0.22, the most of 40 tried that pile up no residue. Over the last 20 of 200 more cycles the mean growth is 0.23 with that haste, and 0.11 without."}}, "optB88-vdW": {"outcomes": {"50 °C": "no growth of Mo, with solid MoN favoured", "75 to 350 °C": "no growth of Mo, with solid C favoured", "375 to 425 °C": "self-limited growth, with solid C favoured", "450 to 550 °C": "self-limited growth, with solid MoC favoured", "575 to 650 °C": "self-limited growth, with solid Mo2C favoured"}, "°C": [100, 150, 200, 250, 300, 350, 400], "Mo in a cycle": [0, 0, 0, 0, 0.021, 0.11, 0.34], "Mo from the precursor alone, with no sink for its carbon": [0, 0, 0, 0, 0.019, 0, 0], "Mo from the precursor alone, if its residues can form solids, and its carbon graphite, with no barrier": [0, 0, 0, 0, 0, 0, 0], "C left in broken ligands by its first dose": [8.2, 8.5], "at_350_°C_where_the_cycles_give_no_growth": {"left_on_each_nm2": {"N*": 8.3, "C2*": 3.7, "C*": 3.5, "O*": 0.21}, "most_limiting_step": "HCN* → HCN(g), in the dose and purge of N2H4. Its barrier on the bare face is 3.05 eV. Made ten times faster both ways, it raises the growth a few cycles later from 0.11 to 0.22, the most of 39 tried that pile up no residue. Over the last 20 of 200 more cycles the mean growth is 0.24 with that haste, and 0.11 without."}}, "RPBE": {"outcomes": {"50 to 125 °C": "no growth of Mo, with solid Mo2C favoured", "150 to 250 °C": "no growth of Mo, with solid C favoured", "275 to 550 °C": "no growth of Mo, with solid Mo2C favoured", "575 to 650 °C": "self-limited growth, with solid Mo2C favoured"}, "°C": [100, 150, 200, 250, 300, 350, 400], "Mo in a cycle": [0, 0, 0, 0, 0, 0.014, 0.0088], "Mo from the precursor alone, with no sink for its carbon": [0, 0, 0, 0, 0, 0.016, 0], "Mo from the precursor alone, if its residues can form solids, and its carbon graphite, with no barrier": [0, 0, -0.0098, 0, 0, 0, 0.12], "still_changing_in_the_last_cycle": "350 °C", "C left in broken ligands by its first dose": [8.9, 10, 9.9, 9.8, 7.7, 6.8, 6.1], "at_400_°C_where_the_cycles_give_no_growth": {"left_on_each_nm2": {"N*": 5.4, "C*": 5.3, "C2*": 2.3}, "most_limiting_step": "HCN* → HCN(g), in the dose and purge of N2H4. Its barrier on the bare face is 2.45 eV. Made ten times faster both ways, it raises the growth a few cycles later from 0.0088 to 0.027, the most of 37 tried that pile up no residue. Over the last 20 of 200 more cycles the mean growth is 0.027 with that haste, and 0.0088 without."}}, "rev-vdW-DF2, if every adsorbate crowds every other": {"50 °C": "no growth of Mo, with solid MoC favoured", "75 to 300 °C": "no growth of Mo, with solid C favoured", "325 to 350 °C": "no growth of Mo", "375 to 400 °C": "self-limited growth", "425 °C": "self-limited growth, with solid C favoured", "450 to 525 °C": "self-limited growth, with solid MoC favoured", "550 to 650 °C": "self-limited growth"}}, "one_simulated_cycle": {"about": "Cycle 9 of rev-vdW-DF2's simulation at 400 °C, on each nm². Only the largest amounts are given.", "doses": [{"dose": "MoO2(acac)2", "gases_given_off_less_taken_up": {"H2(g)": 2.0, "CO(g)": 1.7, "MoO2(acac)2(g)": -0.28, "N2(g)": 0.093}, "left_after_its_purge": {"N*": 7.3, "C2*": 4.2, "C*": 3.2}}, {"dose": "N2H4", "gases_given_off_less_taken_up": {"H2(g)": 8000, "N2H4(g)": -4000, "N2(g)": 4000, "HCN(g)": 1.1}, "left_after_its_purge": {"N*": 7.5, "C*": 4.5, "C2*": 3.0}}]}, "simulated_window_up_to_400_°C": {"rev-vdW-DF2": "none", "r²SCAN+rVV10": "none", "optB88-vdW": "none", "RPBE": "none", "agreement": "No functional has one.", "rev-vdW-DF2, if every adsorbate crowds every other": "375 to 400 °C", "self-limited growth, without the window's other conditions": {"rev-vdW-DF2": "400 °C", "r²SCAN+rVV10": "none", "optB88-vdW": "375 to 400 °C", "RPBE": "none"}}}